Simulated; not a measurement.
{"material": "amorphous Zr₆₇Ti₃₃ oxide", "nominal_atomic_percent": {"O": 66.67, "Ti": 11.0, "Zr": 22.33}, "how_its_cells_were_made": "The learned potential PET-MAD-S 1.6 cooled 6 melts of about 100 atoms (starting temperature 3500 to 4000 K) at 77 to 87 K/ps, with its pressure corrected to DFT's, to 45% of their starting temperature, and then to 300 K in a few ps. VASP, in r²SCAN+rVV10 without spin, then relaxed each glass's atoms and volume at 0 K. Springs kept the hot anions from pairing. So fast a quench leaves more disorder than a real glass has, and the composition may really crystallise or unmix.", "cells": 6, "density": {"method": "The volume that VASP's r²SCAN+rVV10 gave after the learned potential's quench.", "known_error": "It was 4% from the measured density (root mean square) in 45 oxide glasses and dense films.", "g_per_cm3": 5.03}, "thermal_conductivity": {"method": "Calculated by the harmonic theory of Allen and Feldman, in r²SCAN+rVV10 without spin, by our plane-wave PAW DFT code. That relaxed each cell's atoms again at its volume, to 0.003 eV/Å, and found its force constants by perturbation theory, at 500 eV and Γ. They were interpolated to 4×4×4 wavevectors, with the long-ranged forces of the Born charges. A mode's diffusivity sums its couplings to the others by the heat flux, and we gave that sum's delta function a Gaussian's standard deviation of 1.1 to 1.2 meV, which is four spacings of the lower half of the modes. The modes have Bose–Einstein statistics, and the structure is frozen at every temperature. Anharmonicity, the long free paths of sound waves, any electrons' heat and a film's interfaces are left out.", "known_error": "It usually reads low, and it failed its check on films. For about 55 bulk oxide glasses at room temperature, it gave a median 0.8 of the measured value, and 0.65 to 1.1 for eight in ten. About a quarter of those were measured as diffusivities, which we multiplied by our own heat capacities. For 19 oxide and nitride films the median was 0.8 too, but that range was 0.5 to 1.6, and it predicted the changes between one laboratory's films no better than assuming none. In–Zn and In–Ga–Zn oxides read 0.45 to 0.75, and no oxide of Hf or Zr could be checked. Other temperatures are nearly unchecked, and the cold values can be much lower still, as Si₃N₄'s was at 100 K.", "numerical_tests": "In tests on three to fourteen oxide cells each, other k-points, a higher cutoff or HSE06 moved the value at 300 K by under 2%. Twice the atoms moved Al₂O₃'s by 2%, and SiO₂'s by −1 ± 8%. VASP's force constants, with our own sum, agreed within 3% in two cells.", "cautions": ["Some of these results are doubtful; see the notes after them."], "at_300_k_w_per_m_k": 1.08, "its_standard_error_over_the_cells": 0.01, "by_cell_at_300_k_w_per_m_k": {"1": 1.09, "2": 1.06, "3": 1.07, "4": 1.08, "5": 1.06, "6": 1.13}, "thermal_diffusivity_at_300_k_mm2_per_s": 0.42, "by_temperature_w_per_m_k": {"100 K": 0.494, "150 K": 0.72, "200 K": 0.884, "250 K": 0.999, "300 K": 1.08, "400 K": 1.18, "500 K": 1.24, "600 K": 1.27}, "notes_on_the_results": {"cautions": ["In cells 3 and 5, some interpolated modes away from Γ are imaginary, and are left out."]}}, "minimum_thermal_conductivity": {"method": "Cahill and Pohl's formula, for comparison, with the speeds of sound from Voigt's averages of VASP's r²SCAN+rVV10 elastic constants. For those a learned potential proposed how the ions follow a strain.", "known_error": "For about 75 oxides and nitrides, the value at 300 K was a median 1.0 times the measured one, and 0.7 to 1.6 for eight in ten. Such cells' Young's moduli average about a fifth under the measured ones, so the speeds are probably a tenth low.", "longitudinal_and_transverse_speeds_km_per_s": [6.1, 3.2], "at_300_k_w_per_m_k": 1.1, "at_high_temperature_w_per_m_k": 1.3}, "thermodynamics": {"method": "Our harmonic sums over the same r²SCAN+rVV10 modes of our DFT code, at constant volume.", "known_error": "They weren't checked against measurements. They leave out anharmonicity, expansion, the glass transition and the configurational entropy.", "heat_capacity_j_per_g_k": {"100 K": 0.188, "150 K": 0.304, "200 K": 0.396, "250 K": 0.463, "300 K": 0.512, "400 K": 0.575, "500 K": 0.61, "600 K": 0.631}, "vibrational_entropy_at_300_k_j_per_k_and_mole_of_atoms": 18.0, "zero_point_energy_mev_per_atom": 70.7}, "vibrations": {"method": "Our sums over the same harmonic r²SCAN+rVV10 modes and Allen–Feldman diffusivities of our DFT code, with the cells pooled. A participation ratio is 1 where all atoms share a mode's energy equally.", "known_error": "They weren't checked against measurements. In four cells of various glasses, VASP's wavenumbers agreed within about 5 cm⁻¹ (root mean square). So small a cell describes the lowest band poorly, and overstates a localised mode's participation ratio.", "columns": ["per cent of the modes", "their mean diffusivity in mm²/s", "per cent of the conductivity at 300 K", "their mean participation ratio at Γ", "per cent of the infrared intensity at Γ, by the Born charges of every cell"], "by_wavenumber_per_cm": {"0 to 50": [0.9, 1.456, 4.2, 0.15, 0.1], "50 to 100": [4.5, 0.685, 9.8, 0.28, 0.8], "100 to 150": [7.9, 0.541, 13.3, 0.33, 1.7], "150 to 200": [8.7, 0.486, 12.8, 0.38, 3.3], "200 to 250": [8.9, 0.433, 11.2, 0.43, 6.9], "250 to 300": [8.9, 0.401, 9.9, 0.46, 11.9], "300 to 350": [8.6, 0.367, 8.3, 0.47, 11.7], "350 to 400": [8.3, 0.352, 7.2, 0.46, 13.5], "400 to 450": [7.8, 0.339, 6.1, 0.42, 12.8], "450 to 500": [7.5, 0.322, 5.1, 0.39, 11.8], "500 to 550": [6.6, 0.289, 3.7, 0.35, 8.0], "550 to 600": [5.6, 0.296, 2.9, 0.33, 5.9], "600 to 650": [3.8, 0.278, 1.7, 0.29, 3.8], "650 to 700": [3.1, 0.291, 1.3, 0.32, 2.1], "700 to 750": [3.4, 0.308, 1.3, 0.29, 2.2], "750 to 800": [2.8, 0.281, 0.9, 0.21, 1.5], "800 to 850": [1.9, 0.197, 0.4, 0.12, 1.3], "850 to 900": [0.7, 0.179, 0.1, 0.06, 0.7]}}, "dielectric_response": {"method": "Perturbation theory in r²SCAN+rVV10 by our DFT code, on a shifted 2×2×2 mesh, with the ions' part from the harmonic modes at Γ. One soft mode can dominate that part in a cell, so these are medians over every cell.", "known_error": "These weren't themselves checked against measurements. In 356 oxide cells both constants were a median 2% above those of a method in VASP, whose static constant erred by about 25% against measured oxides. That one was 1.6 to 1.8 times too high for five of nine films with much La or Zr, and only 0.4 to 0.6 of the four highest measured constants, those of Nb₂O₅, SrTa₂O₆, LaLuO₃ and a bismuth borate.", "electronic_dielectric_constant": 5.01, "static_dielectric_constant": 27.3, "mean_born_charges_e": {"O": -2.6, "Ti": 4.92, "Zr": 5.33}}, "run_times": ["r²SCAN+rVV10 relaxation, perturbation theory with a field and Allen–Feldman sums in our DFT code, 6 runs (99 to 102 atoms): 545 to 700 s each on 16 vCPUs (AMD EPYC)."]}